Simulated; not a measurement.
{"formula": "Ba2Sr2Bi2O", "space_group": "I4/mmm", "property": "large polarons", "method": {"name": "r²SCAN+rVV10, by Fröhlich's model and Feynman's solution of it, from the band masses, the Born charges and the vibrations at Γ, with the response to a field in r²SCAN", "program": "dft", "known_error": "In our tests on six simple semiconductors and halides, the electrons' coupling lay within 20% of the value that follows from measurements in five (listed by Devreese, arXiv:cond-mat/0004497) and was half of it in CuCl (whose measured phonon we took from memory), and holes, edges of d or f bands and compounds of Pb, Bi or Po weren't tested."}, "notes": ["Spin–orbit coupling is left out. Where an edge is made of the levels of Bi, other than s levels, it can change that carrier's mass severalfold, and the other values change with the mass.", "Masses are in electron masses, at the polar phonons' energy from each band edge, and α is the Fröhlich coupling. The model leaves out short-range forces, which can trap a carrier whatever its α.", "Here k is in the reciprocal vectors of the cell that is given.", "The remaining notes are on the crystal's structure and ground state.", "The ground state's two gaps alone don't show whether spin–orbit coupling has inverted the bands.", "Without spin–orbit coupling, the gap in r²SCAN+rVV10 of a compound of Pb, Bi or Po can be far wider than the real one, as it is in PbTe and Bi₂Te₃.", "With spin–orbit coupling a gap in r²SCAN+rVV10 is usually too narrow, unless the bands are inverted, so it needn't be nearer the real one than the gap without."], "caution": "Some of these results are doubtful; see the notes after them.", "values": {"electron_frohlich_coupling": 1.09, "electron_polaron_binding_meV": 20, "electron_polaron_mass_m_e": 0.23, "hole_frohlich_coupling": 1.39, "hole_polaron_binding_meV": 25, "hole_polaron_mass_m_e": 0.4, "mean_longitudinal_polar_phonon_meV": 18}, "structure": {"cell": {"a": 5.103, "c": 18.11}, "sites": [["Ba", "4e", 0, 0, 0.1662], ["Sr", "4c", 0, 0.5, 0], ["Bi", "4e", 0, 0, 0.3664], ["O", "2a", 0, 0, 0]], "relaxed_in": "r²SCAN+rVV10", "starting_structure": "a calculated one, made by putting other elements into a structure from the Materials Project or the Crystallography Open Database and relaxing it with the learned potential PET-OMat"}, "ground_state": {"method": "r²SCAN+rVV10", "program": "dft", "energy_above_hull_meV_per_atom": 0, "magnetic_order": "none"}, "notes_on_the_results": {"notes": ["ε∞ is 8.50 and ε₀ is 26.7, and 1/ε∞ − 1/ε₀, as a mean over directions, is 0.0784. The longitudinal polar modes that screen most lie between 10 and 35 meV. One mean stands for them only roughly.", "Electrons, at the zone-boundary point k = (0, 0, 1): the conductivity mass is 0.18, and α uses ⟨√m⟩² = 0.21. Summed over the polar modes, α is 1.09, and with a mean phonon of 18 meV the length √(ħ/2mω) is 31.8 Å. The polaron is bound by 19.5 meV, and its mass is 0.23. With the band's anisotropy, the coupling is taken to add to the polaron's mass as α = 1.24 would in a round band. By direction and band, the masses run from about 0.13 to 0.86 or more, so one mass stands for them only roughly.", "Holes, at the zone-boundary point k = (0, 0, 1): the conductivity mass is 0.28, and α uses ⟨√m⟩² = 0.34, over 2 bands. Summed over the polar modes, α is 1.39, and with a mean phonon of 18 meV the length √(ħ/2mω) is 25.3 Å. The polaron is bound by 25.0 meV, and its mass is 0.40. With the band's anisotropy, the coupling is taken to add to the polaron's mass as α = 1.83 would in a round band. By direction and band, the masses run from about 0.094 to 3.8 or more, so one mass stands for them only roughly.", "With so narrow a calculated gap, ε∞ and a light band's mass can be far off, and the polarons' values with them.", "Spin–orbit coupling more than halves the gap in r²SCAN+rVV10, so these values, which leave it out, may be far off."]}, "run_times": {"this_property": ["r²SCAN+rVV10 finite-difference Γ-point phonons with their ground state, 2 runs (7 atoms): 43 s (200 k-points) and 2.5 min (800 k-points) on 16 vCPUs (AMD EPYC).", "r²SCAN DFPT permittivity and Born charges with their ground state (7 atoms, 200 k-points, further k-points of its own for the field's response): 29 s on 16 vCPUs (AMD EPYC).", "r²SCAN+rVV10 single point with band energies (7 atoms, 100 k-points, bands at 49 k-points): 16 s on 4 vCPUs (AMD EPYC).", "Together these used 60 vCPU-minutes."]}}